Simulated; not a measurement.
{"formula": "Sr2TiO(PO4)2", "space_group": "Cc", "property": "lattice thermal conductivity", "of": {"temperature_K": 300}, "method": {"name": "the phonons' Boltzmann equation with three-phonon, four-phonon and isotope scattering, and wave-like tunnelling between branches, on forces from r²SCAN", "program": "The DFT code, phono3py 4.13 and FourPhonon 1.3, with our own scripts for the force constants", "known_error": "In our test of r²SCAN near 300 K on 44 crystals that are bonded in three dimensions, it lay typically 13% above single crystals' measured values and 50% above polycrystals', and one in ten was off by a factor of 2."}, "notes": ["The crystal is taken as perfectly ordered, and any mixing of its elements on one kind of site, as in a solid solution, would usually lower the conductivity, and greatly if their masses differ widely.", "The conductivity is a mean over directions, for the perfect lattice as it is at 0 K, whether or not that survives to this temperature.", "The force constants were fitted to the forces in 142 randomly displaced supercells, with Born charges found by perturbation theory with r²SCAN.", "The strongest bonds set the cubic forces' share, which says little of a loosely held atom.", "The carriers' medians are weighted by the heat that each mode carries, and that of the free path needn't be the product of the other two. These medians follow whichever modes still carry the heat, so more scattering can raise them.", "Branches are counted from the lowest at each wavevector.", "The phonons' mesh has 210 wavevectors, and a listed mode's share of the heat is that of all its equivalent wavevectors together. The modes nearest Γ also stand for the longer waves that the mesh misses, so their shares, and those of the lowest frequencies, depend on the mesh.", "Tunnelling between branches is in the conductivity, and is left out of the shares of the heat and of the medians.", "An element's sites are numbered in the order in which the structure lists them.", "Wavevectors q are in the reciprocal axes of the conventional cell. After ≡ comes the shortest equivalent one.", "The remaining notes are on the crystal's structure and ground state.", "In a wide-gap oxide of Ti, V, Nb, Ta, Mo or W, the gap in r²SCAN is typically 0 to 15% below the measured edge of absorption, by our tests."], "values": {"conductivity_W_per_m_K": 2.1, "conductivity_by_axis_W_per_m_K": {"a": 2.4, "b": 1.6, "c": 2.3}, "principal_conductivities_W_per_m_K": [1.6, 2.2, 2.4], "isotopically_pure_conductivity_W_per_m_K": 2.1, "conductivity_in_100_nm_grains_W_per_m_K": 1.9, "conductivity_by_axis_within_one_100_nm_grain_W_per_m_K": {"a": 2.2, "b": 1.4, "c": 2.1}, "frequency_below_which_heat_is_carried_in_100_nm_grains_cm-1": {"50%": 83, "90%": 619}, "percent_of_heat_by_the_lowest_three_branches_in_100_nm_grains": 45, "lattice_thermal_diffusivity_mm2_per_s": 0.9, "isochoric_heat_capacity_MJ_per_m3_K": 2.34, "heat_carriers": {"median_free_path_nm": 5.3, "median_speed_km_per_s": 3.0, "median_lifetime_ps": 2.2, "percent_of_heat_capacity_that_carries_half_the_heat": 1.3}, "frequency_below_which_heat_is_carried_cm-1": {"50%": 66, "90%": 543}, "percent_of_heat_by_frequency_cm-1": {"0 to 100": 63, "100 to 200": 16, "200 to 300": 4, "300 to 400": 4, "400 to 500": 2, "500 to 600": 1, "600 to 700": 4, "over 700": 5}, "percent_of_heat_by_branch": {"1": 17, "2": 20, "3": 14, "4": 6, "5": 3, "6": 2, "7 to 84": 38}, "modes_that_carry_the_most_heat": [{"branch": 3, "at": "q = (0, 1/3, 0)", "equivalent_wavevectors": 2, "frequency_cm-1": 52, "speed_km_per_s": 7.2, "lifetime_ps": 9.0, "percent_of_heat": 5.2}, {"branch": 3, "at": "q = (0, 0, 1/7)", "equivalent_wavevectors": 2, "frequency_cm-1": 46, "speed_km_per_s": 5.2, "lifetime_ps": 8.1, "percent_of_heat": 2.9}, {"branch": 4, "at": "q = (1/5, 0, −1/7)", "equivalent_wavevectors": 2, "frequency_cm-1": 66, "speed_km_per_s": 6.0, "lifetime_ps": 5.0, "percent_of_heat": 2.7}, {"branch": 2, "at": "q = (1/5, 0, −1/7)", "equivalent_wavevectors": 2, "frequency_cm-1": 33, "speed_km_per_s": 4.0, "lifetime_ps": 10, "percent_of_heat": 2.6}, {"branch": 2, "at": "q = (0, 0, 1/7)", "equivalent_wavevectors": 2, "frequency_cm-1": 34, "speed_km_per_s": 4.5, "lifetime_ps": 9.7, "percent_of_heat": 2.6}, {"branch": 1, "at": "q = (0, 0, 1/7)", "equivalent_wavevectors": 2, "frequency_cm-1": 32, "speed_km_per_s": 3.7, "lifetime_ps": 14, "percent_of_heat": 2.5}, {"branch": 2, "at": "q = (0, 1/3, 0)", "equivalent_wavevectors": 2, "frequency_cm-1": 26, "speed_km_per_s": 3.1, "lifetime_ps": 23, "percent_of_heat": 2.5}, {"branch": 2, "at": "q = (1/5, 0, 0)", "equivalent_wavevectors": 2, "frequency_cm-1": 39, "speed_km_per_s": 4.0, "lifetime_ps": 10, "percent_of_heat": 2.4}], "heat_capacity_weighted_anharmonic_linewidth_percent_of_frequency": 2.9, "cubic_forces_at_classical_thermal_displacements_percent_of_harmonic": 13, "four_phonon_percent_of_heat_carrying_phonons_scattering": 12, "tunnelling_percent_of_conductivity": 25}, "structure": {"cell": {"a": 7.376, "b": 15.866, "c": 6.767, "beta": 120.54}, "sites": [["Sr", "4a", -0.0018, 0.0444, -0.0021], ["Sr", "4a", 0, 0.3758, 0.5], ["Ti", "4a", 0.2342, 0.2474, 0.2357], ["P", "4a", -0.0007, 0.1626, 0.5003], ["P", "4a", -0.0006, 0.4236, 0.0001], ["O", "4a", 0.0017, 0.2075, 0.0037], ["O", "4a", 0.11, 0.1068, 0.7135], ["O", "4a", 0.1219, 0.3643, 0.214], ["O", "4a", 0.1563, 0.2224, 0.4769], ["O", "4a", 0.1628, 0.4769, 0.9858], ["O", "4a", 0.3371, 0.0233, 0.5168], ["O", "4a", 0.3433, 0.2771, 0.0221], ["O", "4a", 0.3774, 0.1349, 0.2853], ["O", "4a", 0.3889, 0.3935, 0.7876]], "relaxed_in": "r²SCAN", "starting_structure": "a calculated one from the Materials Project"}, "ground_state": {"method": "r²SCAN", "program": "dft", "energy_above_hull_meV_per_atom": 0, "magnetic_order": "none"}, "notes_on_the_results": {"notes": ["The direction of the lowest principal value lies along b.", "The conductivity would be 12% higher without four-phonon scattering, and 1% lower in the relaxation-time approximation.", "Our own correction for the longest sound waves, which phono3py's mesh samples poorly, gives 12% of the conductivity.", "The grains' walls are taken to scatter every phonon. The conductivity in grains includes 0.52 W/(m K) of tunnelling, which was calculated again with the walls' scattering added to the modes' widths. The values by axis within one grain include tunnelling.", "Tunnelling isn't calculated again for the mean values without four-phonon scattering and with one isotope of each element, but is held at 0.52 W/(m K).", "By the fitted force constants, the lowest optical mode at Γ is 57 cm⁻¹, with 75% of its kinetic energy on Sr (74% on Sr2) and 20% on O; and the lowest mode of the waves that double the cell, at the zone-boundary point q = (1, 0, 0) ≡ (0, 1, 0), is 43 cm⁻¹, with 74% of its kinetic energy on Sr (56% on Sr2 and 18% on Sr1) and 21% on O. A mode can be low because its atoms are heavy, so these shares needn't show which atom is held most loosely.", "A separate calculation of its harmonic spectrum, by frozen waves, found no imaginary mode at its own wavevectors."]}, "run_times": {"this_property": ["Drawing of randomly displaced supercells: 6 s on 4 vCPUs (Intel Xeon).", "r²SCAN single point, 130 runs: from 6 s (112 atoms, 2 k-points) to 44 s (140 atoms, 4 k-points) on 16 vCPUs, summing to 41 min.", "r²SCAN single point, 16 runs: from 11 s to 29 s (both of those: 84 atoms, 2 k-points) on 4 vCPUs, summing to 4.8 min.", "r²SCAN DFPT permittivity and Born charges with their ground state (28 atoms, 36 k-points, further k-points of its own for the field's response): 57 s on 16 vCPUs (Intel Xeon).", "phono3py and FourPhonon, phonon Boltzmann transport with three-phonon scattering and randomly sampled four-phonon processes, after a fit of force constants to given forces (28 atoms, 210 three-phonon q-points): 21 min on 32 vCPUs (AMD EPYC).", "Together these used 23 vCPU-hours."]}}